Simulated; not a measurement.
{"subject": "a clean grain boundary", "material": "Ru (hcp)", "boundary": "(33-61)[1-100] symmetric tilt boundary", "method": "Plane-wave PAW DFT in our DFT code, at 0 K, without vibrations or spin–orbit coupling. The cell is a periodic bicrystal of 106 atoms, with two equivalent boundaries about 12 Å apart. r²SCAN relaxed its atoms (to 0.01 eV/Å, from a shaken start in place of the program's test for saddles) and its third vector, with the other two held at r²SCAN's bulk lattice. The boundary's energy is the bicrystal's excess over the perfect crystal, on the same k-points in the plane. The work of separation is the energy to part one boundary into two faces in the same repeat, so it has no plastic work and no larger reconstruction. The faces are as the cut leaves them, and may keep part of the boundary. r²SCAN relaxed the faces on a coarser mesh, and their energy is on the bicrystal's. The values in PBEsol and RPBE are single points on r²SCAN's structures, scaled evenly to each method's own bulk volume. The bicrystal's mesh has 54 k-points, a Gaussian smearing of 0.15 eV is extrapolated to none, and the smooth cutoff's middle is 450 eV in r²SCAN, 450 eV in PBEsol and 450 eV in RPBE. The search for lower electronic states was on for these energies.", "search": "Potentials only proposed the structures. 902 trials, many with annealing, varied the grains' slide and the boundary's number of atoms, in repeats of up to 2 coincidence cells. Most ran on the learned potential NEP89, and the learned potential PET-MAD ranked the best. The first two searches, which were independent, ended on the same energy. r²SCAN relaxed 4 candidates, and this is the lowest that ended soundly, or the simplest within 0.003 J/m² plus 0.7% of it. The cut is the weakest that the potential found among 94 flat and wavy ones, with the two weakest compared in r²SCAN.", "lab_check": "This sort missed its lab check, of clean boundaries in metals. The median of three of our higher-energy boundaries stood for a polycrystal. The energies were measured hot, and ours are at 0 K. Works of separation are unchecked.", "our_tests": "These are of samples from all our crystals. Of 62 boundaries searched again, about three times as long and from other seeds, 4 fell by 3 to 5% in energy and no other by over 1%. In 30, grains 1.7 times as thick changed the energy by 1.3% on average (at most 6.5%), and the excess volume by 0.03 Å (10% of its mean). Relaxing 13 again, with no symmetry and the program's own tolerances and test for saddles, left 12 within 0.5%, while one grain of the other transformed. On six, VASP's r²SCAN was within 3% of our DFT code's in the work of separation, and in the energy within 4%, or 0.003 J/m² for a twin of 0.02.", "doubts": ["Some of these results are doubtful; see the notes after them."], "geometry": {"relation": "The upper grain is the lower one turned by 180° about the boundary's normal.", "disorientation_deg": 12, "lower_grain's_directions": {"x": "[1-100]", "y": "[1 1 -2 -18]"}, "r²SCAN_lattice_constants_A": [2.704, 2.704, 4.262], "in_series": ["symmetric tilt about [1-100], at 168° (the tilt angle, which is 0° on (0001))", "twins by 180° about the boundary's normal"]}, "boundary_energy_J_m2": {"r²SCAN": 1.679, "PBEsol": 1.784, "RPBE": 1.532}, "work_of_separation_J_m2": {"r²SCAN": 5.55, "PBEsol": 6.05, "RPBE": 4.77}, "agreement": "The methods agree on the sign of the boundary's energy, and span 15% of r²SCAN's value. The methods agree on the sign of the work of separation, and span 23% of r²SCAN's value.", "r²SCAN_form": {"about": "A bond joins atoms within 3.24 Å. An atom is disturbed if its nearest shells, of twelve or more atoms, lie, as a root mean square, over a tenth of the shortest bond from their places in either grain. A hole's radius is the distance from its middle to the nearest nucleus. Counts are for one boundary.", "excess_volume_A3_per_A2": 0.22, "repeat_in_coincidence_cells": 1, "repeat's_area_A2": 60.2, "the_boundary's_plane_is": "a mirror", "disturbed_atoms_per_nm2": 18.3, "net_bonds_missing_per_nm2": 10.0, "bonds_cut_in_separation_per_nm2": 51.5, "shortest_distances_A": {"bicrystal": {"Ru–Ru": 2.25}, "bulk": {"Ru–Ru": 2.64}}, "roomiest_hole's_radius_A": {"bicrystal": 2.27, "bulk": 1.89}}, "r²SCAN_sites": {"about": "The 12 most disturbed of the boundary's unlike sites, and then the bulk's.", "columns": ["element", "height_over_the_boundary_A", "in_each_repeat", "bonds", "shortest_bond_A", "mean_bond_A", "voronoi_volume_A3", "bader_charge_e"], "rows": [["Ru", 1.13, 2, 9, 2.25, 2.57, 14.0, -0.03], ["Ru", 0.0, 1, 13, 2.66, 2.9, 17.1, -0.01], ["Ru", 2.2, 2, 11, 2.56, 2.69, 14.8, -0.01], ["Ru", 0.0, 1, 11, 2.58, 2.62, 13.6, 0.01], ["Ru", 1.26, 2, 11, 2.52, 2.62, 13.4, 0.0], ["Ru", 1.7, 2, 11, 2.54, 2.73, 15.0, -0.01], ["Ru", 0.0, 1, 12, 2.66, 2.74, 14.5, 0.0], ["Ru", 0.0, 1, 12, 2.58, 2.65, 13.2, 0.0], ["Ru", 0.0, 1, 12, 2.63, 2.69, 13.7, 0.0], ["Ru", 3.67, 2, 12, 2.55, 2.67, 13.3, -0.02], ["Ru", 3.05, 2, 12, 2.57, 2.72, 14.1, 0.01], ["Ru", 1.39, 2, 12, 2.61, 2.72, 14.2, 0.0], ["Ru", "bulk", null, 12, 2.64, 2.67, 13.5, 0.0]]}, "r²SCAN_other_forms": [{"repeat_in_coincidence_cells": 1, "boundary_energy_J_m2": 1.683, "excess_volume_A3_per_A2": 0.23}, {"repeat_in_coincidence_cells": 1, "boundary_energy_J_m2": 1.808, "excess_volume_A3_per_A2": 0.27}], "r²SCAN_structure": {"about": "The relaxed bicrystal, in Cartesian Å. One boundary lies at z = 12.10, and the other at about 0.", "cell": [[4.684, 0.0, 0.0], [2.342, 12.858, 0.0], [0.0, 0.0, 24.194]], "atoms": ["Ru 1.55 0.55 0.00", "Ru 3.15 2.68 0.00", "Ru 1.58 4.89 0.00", "Ru 3.12 7.02 0.00", "Ru 6.28 9.12 0.00", "Ru 5.36 11.26 1.13", "Ru 3.87 9.14 1.26", "Ru 5.46 7.05 1.33", "Ru 3.92 4.90 1.35", "Ru 0.83 2.76 1.39", "Ru 3.92 0.71 1.70", "Ru 3.04 11.42 2.20", "Ru 6.24 9.29 2.58", "Ru 3.12 7.15 2.67", "Ru 1.57 5.02 2.71", "Ru 3.15 2.90 2.84", "Ru 1.58 0.82 3.05", "Ru 5.43 11.53 3.67", "Ru 3.88 9.41 3.87", "Ru 5.45 7.28 4.00", "Ru 3.92 5.13 4.08", "Ru 0.81 3.03 4.20", "Ru 3.91 0.95 4.46", "Ru 3.08 11.68 4.86", "Ru 6.23 9.55 5.20", "Ru 3.11 7.43 5.34", "Ru 1.58 5.29 5.42", "Ru 3.15 3.16 5.58", "Ru 1.56 1.06 5.81", "Ru 5.46 11.80 6.28", "Ru 3.88 9.70 6.52", "Ru 5.45 7.57 6.68", "Ru 3.92 5.43 6.76", "Ru 0.80 3.30 6.89", "Ru 3.95 1.18 7.24", "Ru 3.11 11.91 7.64", "Ru 6.22 9.83 7.89", "Ru 3.11 7.72 8.02", "Ru 1.58 5.58 8.09", "Ru 3.14 3.45 8.23", "Ru 1.60 1.33 8.43", "Ru 5.45 12.04 9.05", "Ru 3.87 9.96 9.26", "Ru 5.45 7.84 9.38", "Ru 3.91 5.71 9.43", "Ru 0.78 3.57 9.51", "Ru 3.98 1.44 9.90", "Ru 3.10 12.15 10.39", "Ru 6.19 10.10 10.70", "Ru 3.10 7.96 10.75", "Ru 1.57 5.81 10.76", "Ru 3.16 3.71 10.84", "Ru 1.66 1.60 10.97", "Ru 5.47 12.31 12.10", "Ru 3.88 10.18 12.10", "Ru 5.44 7.97 12.10", "Ru 3.90 5.84 12.10", "Ru 0.75 3.73 12.10", "Ru 1.66 1.60 13.22", "Ru 3.16 3.71 13.36", "Ru 1.57 5.81 13.43", "Ru 3.10 7.96 13.45", "Ru 6.19 10.10 13.49", "Ru 3.10 12.15 13.80", "Ru 3.98 1.44 14.30", "Ru 0.78 3.57 14.68", "Ru 3.91 5.71 14.77", "Ru 5.45 7.84 14.81", "Ru 3.87 9.96 14.93", "Ru 5.45 12.04 15.15", "Ru 1.60 1.33 15.77", "Ru 3.14 3.45 15.96", "Ru 1.58 5.58 16.10", "Ru 3.11 7.72 16.18", "Ru 6.22 9.83 16.30", "Ru 3.11 11.91 16.56", "Ru 3.95 1.18 16.96", "Ru 0.80 3.30 17.30", "Ru 3.92 5.43 17.44", "Ru 5.45 7.57 17.52", "Ru 3.88 9.70 17.67", "Ru 5.46 11.80 17.91", "Ru 1.56 1.06 18.38", "Ru 3.15 3.16 18.62", "Ru 1.58 5.29 18.78", "Ru 3.11 7.43 18.86", "Ru 6.23 9.55 18.99", "Ru 3.08 11.68 19.34", "Ru 3.91 0.95 19.73", "Ru 0.81 3.03 19.99", "Ru 3.92 5.13 20.11", "Ru 5.45 7.28 20.19", "Ru 3.88 9.41 20.33", "Ru 5.43 11.53 20.52", "Ru 1.58 0.82 21.14", "Ru 3.15 2.90 21.36", "Ru 1.57 5.02 21.48", "Ru 3.12 7.15 21.52", "Ru 6.24 9.29 21.61", "Ru 3.04 11.42 21.99", "Ru 3.92 0.71 22.49", "Ru 0.83 2.76 22.80", "Ru 3.92 4.90 22.84", "Ru 5.46 7.05 22.86", "Ru 3.87 9.14 22.93", "Ru 5.36 11.26 23.07"]}, "notes_on_the_results": {"doubts": ["The grains are distorted even in their middles (an atom's neighbours lie up to 0.14 Å from their places), so the two boundaries interact. ", "Its other forms may differ from it only in their grains' thickness.", "In r²SCAN and RPBE the cleaved cell is spin-polarised."]}, "run_times": ["search for the boundary's low forms, on the learned potential NEP89 (in LAMMPS) and the learned potential PET-MAD, 2 runs: 446 to 560 s each on 16 vCPUs (AMD EPYC, Intel Xeon).", "r²SCAN relaxation of the bulk, in our DFT code (2 atoms): 21 s on 16 vCPUs (AMD EPYC).", "r²SCAN relaxation of one form of the boundary, with single points of it and of the perfect crystal, in our DFT code, 3 runs (104 to 114 atoms): 354 to 619 s each on 16 vCPUs (AMD EPYC).", "r²SCAN relaxation of one form of the boundary, with single points of it and of the perfect crystal, in our DFT code (222 atoms): 816 s on 32 vCPUs (AMD EPYC).", "r²SCAN single points of the bicrystal and the perfect crystal, in our DFT code, 3 runs (104 to 114 atoms): 1,149 to 1,479 s each on 32 vCPUs (AMD EPYC).", "search for the weakest cut, on the learned potential PET-MAD (106 atoms): 155 s on 16 vCPUs (AMD EPYC).", "r²SCAN relaxation and single point of the cleaved cell, in our DFT code, 2 runs (106 atoms): 6,992 to 10,471 s each on 32 vCPUs (AMD EPYC).", "PBEsol relaxation of the bulk, in our DFT code (2 atoms): 17 s on 16 vCPUs (AMD EPYC).", "PBEsol single points of the bicrystal and the perfect crystal, in our DFT code (106 atoms): 2,044 s on 16 vCPUs (AMD EPYC).", "PBEsol single point of the cleaved cell, in our DFT code (106 atoms): 782 s on 32 vCPUs (AMD EPYC).", "RPBE relaxation of the bulk, in our DFT code (2 atoms): 17 s on 16 vCPUs (AMD EPYC).", "RPBE single points of the bicrystal and the perfect crystal, in our DFT code (106 atoms): 1,855 s on 16 vCPUs (AMD EPYC).", "RPBE single point of the cleaved cell, in our DFT code (106 atoms): 2,717 s on 32 vCPUs (AMD EPYC)."]}